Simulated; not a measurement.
{"formula": "Rh2NiSi", "space_group": "Fm-3m", "property": "relaxed structure and formation energy", "method": {"name": "r²SCAN", "program": "dft", "known_error": "On magnetic metals in our tests, it missed measured formation enthalpies by 0.08 eV per atom and volumes by 2% on average. Its competing phases and elements may have used any of our builds. Put on one zero, their energies agreed within 0.13 meV per atom in nine of ten, but about one magnetic run in fifty ended in another state."}, "notes": ["A learned potential took the relaxation's first steps, and DFT finished it. No distortion of lower symmetry was looked for, except any that an order of spins or orbitals brings, so the crystal may be unstable against one.", "The hull is built from a list of measured and predicted phases of these elements, in the same method. Most of those were relaxed by a learned potential and then loosely by DFT, which in a few left the potential's cell as it was.", "In our tests the cohesive energies of 22 transition metals missed by 0.4 eV per atom on average, and a compound carries its elements' errors in proportion.", "The states at the Fermi level are averaged over about 0.1 eV.", "The formation energy is relative to fcc Rh, ferromagnetic fcc Ni and diamond Si.", "Our list of phases has no other structure of this formula, so none was compared.", "r²SCAN can give a metal moments that are too large, or that the real one lacks, and can choose the wrong order."], "caution": "Some of these results are doubtful; see the notes after them.", "structure": {"cell": {"a": 5.837}, "sites": [["Rh", "8c", 0.25, 0.25, 0.25], ["Ni", "4a", 0, 0, 0], ["Si", "4b", 0.5, 0.5, 0.5]], "relaxed_in": "r²SCAN", "before_relaxation": {"source": "a calculated one from the Alexandria database", "space_group": "Fm-3m", "cell": {"a": 5.888}, "sites": [["Rh", "8c", 0.25, 0.25, 0.25], ["Ni", "4a", 0, 0, 0], ["Si", "4b", 0.5, 0.5, 0.5]]}}, "values": {"formation_energy_eV_per_atom": -0.505, "energy_above_hull_meV_per_atom": 56, "cohesive_energy_eV_per_atom": 5.56, "band_gap_eV": 0.0, "states_at_fermi_level_per_eV_per_atom": 0.55, "unenhanced_sommerfeld_coefficient_mJ_per_K2_per_mol_of_atoms": 1.3, "density_g_per_cm3": 9.77, "volume_Å3_per_atom": 12.43, "magnetic_order": "antiferromagnetic", "kind_of_order_is_decided_in_this_method": true, "net_moment_μB_per_formula_unit": 0.0, "dimensions_of_bonding": 3, "is_polar": false, "nearest_neighbours_Å": {"Rh–Ni": 2.53, "Rh–Si": 2.53}, "neighbours": {"Rh": "4 Ni at 2.53 Å, 4 Si at 2.53 Å and 6 Rh at 2.92 Å", "Ni": "8 Rh at 2.53 Å and 6 Si at 2.92 Å", "Si": "8 Rh at 2.53 Å and 6 Ni at 2.92 Å"}, "lowest_mixture_of_other_formulas": [{"formula": "Rh2Si", "space_group": "Pnma", "share_of_atoms": 0.75, "formation_energy_eV_per_atom": -0.748, "structure_is_from": "the Materials Project"}, {"formula": "Ni", "share_of_atoms": 0.25}], "energy_above_that_mixture_meV_per_atom": 56}, "notes_on_the_results": {"notes": ["The relaxed crystal is itself among the listed phases, one built by analogy with a form of Rh₂MnSi.", "In its magnetic order, a distortion strains the crystal by up to 1.0% and shifts atoms by up to 0.07 Å, which is averaged out in the structure that is given."]}, "run_times": {"relaxation_and_ground_state": ["The learned potential PET-OMat, first guess at the structure, which DFT may not use (4 atoms): 11 s on 4 vCPUs (AMD EPYC).", "r²SCAN single point, 6 runs: from 4 s (4 atoms, 1,024 k-points, light settings) to 18 s (8 atoms, 864 k-points, spin-polarised) on 4 vCPUs, summing to 57 s.", "r²SCAN single point, 4 runs (16 atoms, spin-polarised): from 9 s (256 k-points, light settings) to 27 s (1,024 k-points) on 16 vCPUs, summing to 59 s.", "r²SCAN relaxation (4 atoms, 9×9×9 k-mesh, spin-polarised, 4 steps): 7 s on 4 vCPUs (Intel Xeon).", "r²SCAN relaxation, 3 runs (spin-polarised): from 9 s (4 atoms, 16×16×16 k-mesh, 4 steps) to 18 s (16 atoms, 256 k-points, 6 steps) on 16 vCPUs (AMD EPYC), summing to 41 s.", "r²SCAN single point with band energies (16 atoms, 1,024 k-points, bands at 111 k-points, spin-polarised): 32 s on 16 vCPUs (AMD EPYC).", "Together these used 40 vCPU-minutes."]}}